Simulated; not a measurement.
{"formula": "Cs2KAlF6", "space_group": "Fm-3m", "property": "refractive index and optical absorption", "method": {"name": "r²SCAN by independent particles, moved to HSE06's gap, without excitons, local fields, phonons or spin–orbit coupling", "program": "dft", "known_error": "In our tests on 54 crystals with direct gaps over 1.2 eV, it missed the refractive index measured below the gap by 3% on average, while Abbe numbers were about a quarter too high, and absorption near the edge was often only half the measured."}, "notes": ["The onsets rest on HSE06's gap, which is too narrow in such halides, and leave out excitons, which lower a real edge and so take back part of that error. In our tests on five, that gap lay from 1.5 eV under the measured edge of absorption to 0.3 above it.", "The remaining notes are on the crystal's structure and ground state.", "The gap of a halide in r²SCAN is typically 25 to 35% too narrow, by our tests."], "structure": {"cell": {"a": 8.865}, "sites": [["Cs", "8c", 0.25, 0.25, 0.25], ["K", "4a", 0, 0, 0], ["Al", "4b", 0.5, 0.5, 0.5], ["F", "24e", 0.294, 0, 0]], "relaxed_in": "r²SCAN", "starting_structure": "a calculated one from the Materials Project"}, "values": {"refractive_index_at_long_wavelengths": 1.48, "electronic_permittivity": 2.19, "refractive_index_at_589_nm": 1.49, "abbe_number": 100, "onset_of_direct_absorption_at_1_per_μm_eV": 9.52, "onset_above_band_gap_eV": 0.31, "onset_of_direct_absorption_at_10_per_μm_eV": 10.11, "direct_absorption_at_589_nm_per_μm": 0, "efficiency_of_an_ideal_solar_cell_0.5_μm_thick_by_direct_absorption_percent": 0.0}, "ground_state": {"method": "r²SCAN", "program": "dft", "energy_above_hull_meV_per_atom": 0, "magnetic_order": "none"}, "notes_on_the_results": {"notes": ["Every transition is moved up by 1.24 eV, which makes the least direct gap 9.21 eV, as in HSE06. That is also its band gap.", "The transition across r²SCAN's least direct gap, at Γ, is forbidden or nearly so: its Kane energy 2|p|²/m is under 0.01 eV. The first transition at that point whose mean Kane energy is 1 eV or more lies 0.31 eV higher.", "Direct absorption that is under 1 per μm, but can still matter in a thick piece, begins at the least direct gap of 9.21 eV.", "Up to 16 eV, the mean ε₂, smoothed by 0.1 eV, has peaks of 2.4 at 11.6 eV and 4.0 at 15.1 eV."]}, "run_times": {"this_property": ["HSE06 single point with band energies (10 atoms, 3×3×3 k-mesh, bands at 3 k-points): 9 s on 16 vCPUs (AMD EPYC).", "r²SCAN single point with independent-particle optics (10 atoms, 5×5×5 k-mesh, 80 bands, k·p interpolation between the k-points): 24 s on 4 vCPUs (AMD EPYC).", "r²SCAN single point with independent-particle optics (10 atoms, 5×5×5 k-mesh, 1 k-point for the optics, 29 empty bands): 6 s on 4 vCPUs (AMD EPYC).", "Together these used 4.4 vCPU-minutes."]}}